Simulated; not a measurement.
{"formula": "CsTbTe2", "space_group": "P6_3/mmc", "property": "band gap", "method": {"name": "HSE06, without phonons or spin–orbit coupling, but for the values that name the coupling", "program": "our DFT code", "known_error": "In our tests on six semiconductors with 4f electrons in the core, HSE06's gap was narrower than the measured one, mostly an edge of absorption, by 0.35 eV on average and by up to 0.6."}, "notes": ["Real 4f levels can lie within the gap, and absorb light below it.", "The remaining notes are on the crystal's structure and ground state.", "Tb is calculated as trivalent, with its 4f electrons held in the core, so their moment and levels are left out. Its PAW file is pslibrary's, regenerated with an added f projector that was set by agreement with VASP.", "The ground state's values with spin–orbit coupling are our DFT code's without it, plus the changes that VASP finds in r²SCAN, since our DFT code can't add it with our PAW files that hold 4f electrons in the core."], "caution": "The crystal's structure or ground state is in some doubt; see the notes after the results.", "structure": {"cell": {"a": 4.503, "c": 17.703}, "sites": [["Cs", "2c", "1/3", "2/3", 0.25], ["Tb", "2a", 0, 0, 0], ["Te", "4f", "1/3", "2/3", 0.5962]], "relaxed_in": "r²SCAN+rVV10", "starting_structure": "a calculated one, made by putting other elements into a structure from the Materials Project or the Crystallography Open Database and relaxing it with the learned potential PET-OMat"}, "values": {"band_gap_eV": 1.92, "gap_type": "indirect", "valence_top_at": "Γ", "conduction_bottom_at": "M", "least_direct_gap_eV": 2.75, "least_direct_gap_at": "Γ", "band_gap_with_spin_orbit_eV": 1.62, "least_direct_gap_with_spin_orbit_eV": 2.44}, "ground_state": {"method": "r²SCAN+rVV10", "program": "our DFT code", "energy_above_hull_meV_per_atom": 0, "band_gap_eV": 1.55, "band_gap_with_spin_orbit_eV": 1.25, "magnetic_order_without_4f_moments": "none"}, "notes_on_the_results": {"notes": ["The gap with spin–orbit coupling is HSE06's, less the 0.30 eV that the coupling takes from the gap in VASP's r²SCAN on this structure. That is only an estimate, and may be too wide, since VASP's band edges weren't searched for. The least direct gap with it is estimated in the same way. The coupling can't be added in our DFT code, since our PAW files with 4f electrons in the core are only scalar-relativistic.", "The remaining notes are on the crystal's structure and ground state.", "The ground state's band edges weren't searched for again with spin–orbit coupling, so its gap with that may be too wide."]}, "run_times": {"this_property": ["Our DFT code, HSE06 single point with band energies (8 atoms, 50 k-points, bands at 3 k-points): 66 s on 16 vCPUs (Intel Xeon)."]}}